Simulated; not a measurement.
{"formula": "V8Sn", "space_group": "I4/mmm", "property": "Mössbauer parameters", "of": {"nucleus": "119Sn"}, "method": {"name": "r²SCAN", "program": "dft", "known_error": "In our tests its isomer shifts missed 27 measured ones by 0.12 mm/s on average, and its splittings were typically a quarter off, and too large for tin(II)."}, "notes": ["The parameters are for atoms at rest. Velocities are for the γ ray of 23.87 keV. The splitting has the sign of eQVzz, for the excited level's tabulated quadrupole moment Q of −132 mb (Stone, IAEA, INDC(NDS)-0833, 2021).", "The hyperfine field rests on the calculated magnetic order, leaves out its orbital and dipolar parts, and isn't given as a value. At Sb in Pd₂MnSb it was 15% too large (Phys. Rev. C 13, OSTI 7362589).", "The isomer shift is against CaSnO₃ or SnO₂, from the density at the nucleus by a straight line that is fitted to the measured shifts of 27 sites. How well it ranks similar crystals hasn't been tested.", "Spin–orbit coupling is left out, which can move the gradients at and beside Sn. In our tests it moved some heavy elements' by next to nothing, and Bi's in Bi₂Se₃ by over half.", "The gradients are those of the magnetic state, whose order, uneven filling of the orbitals or slight distortion can give a site a gradient or an asymmetry that the structure's symmetry forbids."], "caution": "The crystal's structure or ground state is in some doubt; see the notes after the results.", "values": {"sites": {"Sn": {"isomer_shift_mm_per_s": 1.54, "quadrupole_splitting_mm_per_s": -0.69, "Vzz_1e21_V_per_m2": 8.32, "asymmetry": 0.03, "Vzz_axis": "along c (towards a neighbouring Sn)", "contact_hyperfine_field_T": null}}}, "structure": {"cell": {"a": 9.125, "c": 3.079}, "sites": [["V", "8h", 0.3219, 0.3219, 0], ["V", "8i", 0.3402, 0, 0], ["Sn", "2a", 0, 0, 0]], "relaxed_in": "r²SCAN", "starting_structure": "a calculated one from the Alexandria database"}, "ground_state": {"method": "r²SCAN", "program": "dft", "energy_above_hull_meV_per_atom": 32, "magnetic_order": "antiferromagnetic", "kind_of_order_is_decided_in_this_method": false}, "notes_on_the_results": {"notes": ["At Sn the calculation gives a contact hyperfine field of zero.", "By Löwdin's projections, Sn's valence shell holds 1.37 s and 3.30 p electrons, of which the p orbital along the axis of Vzz holds 0.97 electrons, and the two across it 1.17 each on average. These counts move charge from anions to cations, so they compare only between sites with like neighbours, and to about 0.03 electron. In our tests an imbalance of under 0.2 electron followed the gradient poorly. In a few test crystals an s electron was worth about +3.6 mm/s of shift, and a p electron −0.4.", "The remaining notes are on the crystal's structure and ground state.", "The magnetic order is undecided, since the lowest states are too close to rank with confidence. Only some starts reach its moments, and DFT often gives such a metal moments that the real one lacks, so this one's may not be real."]}, "run_times": {"this_property": ["r²SCAN single point with electric field gradients, 2 runs (18 atoms, spin-polarised): 2.1 min (405 k-points) and 4.2 min (768 k-points) on 16 vCPUs (AMD EPYC).", "r²SCAN single point (18 atoms, 384 k-points, spin-polarised): 3.3 min on 16 vCPUs (AMD EPYC).", "Together these used 2.6 vCPU-hours."]}}